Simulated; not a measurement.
{"formula": "NiGaBO4", "space_group": "Cmcm", "property": "electric field gradients and quadrupole couplings", "method": {"name": "r²SCAN+U (U = 2.4 eV on Ni)", "program": "our DFT code", "known_error": "In our tests on 74 crystals, none a known magnet or with a U, 83 quadrupole couplings lay typically 10% from the measured ones, but small ones can be far off, and in four salts with nearly degenerate d orbitals Fe's Mössbauer splittings were mostly 1.6 to 3 times too large."}, "notes": ["The gradients are for atoms at rest. Vzz is the tensor's principal value of largest size. A coupling is the size of eQVzz/h, for the isotope's tabulated quadrupole moment Q (Stone, IAEA, INDC(NDS)-0833, 2021). A site's number counts its element's sites in the structure's order.", "The gradient at Ni is less sure than the known error says. In our repeats of gradients over 0.3 × 10²¹ V/m² that passed our other checks, our DFT code's and VASP's sizes differed by over a quarter at 17 of 48 sites of Ni and 12 of 44 of Ir, against 4% of all others.", "The gradients are those of the magnetic state, whose order, uneven filling of the orbitals or slight distortion can give a site a gradient or an asymmetry that the structure's symmetry forbids. Where it makes a site's atoms differ, the largest is given. An NQR line leaves out the hyperfine field of that order, which would split it.", "The remaining notes are on the crystal's structure and ground state.", "In our tests on oxides of divalent Mn or Ni, the gap in r²SCAN with a U was mostly too narrow, by up to 1.8 eV.", "r²SCAN+U can choose the wrong magnetic order, or give one to a crystal that really has none."], "caution": "Some of these results are doubtful; see the notes after them.", "structure": {"cell": {"a": 5.4, "b": 8.215, "c": 5.637}, "sites": [["Ni", "4a", 0, 0, 0], ["Ga", "4c", 0, 0.3483, 0.25], ["B", "4c", 0, 0.6498, 0.25], ["O", "8f", 0, 0.2486, 0.5403], ["O", "8g", 0.219, 0.529, 0.25]], "relaxed_in": "r²SCAN+U (U = 2.4 eV on Ni)", "starting_structure": "a calculated one from the Alexandria database"}, "values": {"sites": {"Ni": {"Vzz_1e21_V_per_m2": -0.75, "asymmetry": 0.71, "isotope": "61Ni", "quadrupole_coupling_size_MHz": 2.93, "highest_NQR_line_MHz": 1.58}, "Ga": {"Vzz_1e21_V_per_m2": 8.51, "asymmetry": 0.96, "Vzz_axis": "along a", "isotope": "69Ga", "quadrupole_coupling_size_MHz": 35.2, "highest_NQR_line_MHz": 20.1}, "B": {"Vzz_1e21_V_per_m2": -0.53, "asymmetry": 0.71, "isotope": "11B", "quadrupole_coupling_size_MHz": 0.518, "highest_NQR_line_MHz": 0.28}, "O1": {"Vzz_1e21_V_per_m2": -10.9, "asymmetry": 0.65, "isotope": "17O", "quadrupole_coupling_size_MHz": 6.76, "highest_NQR_line_MHz": 1.9}, "O2": {"Vzz_1e21_V_per_m2": -6.46, "asymmetry": 0.75, "isotope": "17O", "quadrupole_coupling_size_MHz": 4.0, "highest_NQR_line_MHz": 1.1}}}, "ground_state": {"method": "r²SCAN+U", "program": "our DFT code", "energy_above_hull_meV_per_atom": 93, "magnetic_order": "antiferromagnetic"}, "notes_on_the_results": {"notes": ["By Löwdin's projections, Ga's p orbital along the axis of Vzz holds 0.39 electrons, and the two across it 0.42 each on average. These counts move charge from anions to cations, so they compare only between sites with like neighbours, and to about 0.03 electron. In our tests an imbalance of under 0.2 electron followed the gradient poorly.", "Where the asymmetry is near 1, Vzz's sign and axis say little."]}, "run_times": {"this_property": ["Our DFT code, r²SCAN+U single point with electric field gradients (28 atoms, 192 k-points, spin-polarised): 37 s on 16 vCPUs (AMD EPYC).", "Our DFT code, r²SCAN+U single point (28 atoms, 192 k-points, spin-polarised): 41 s on 16 vCPUs (AMD EPYC).", "Together these used 21 vCPU-minutes."]}}